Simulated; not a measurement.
{"formula": "ZrTi5Rh6", "space_group": "Cmmm", "property": "magnetic ground state among collinear orders", "method": {"name": "r²SCAN", "program": "dft", "known_error": "On metals with no moment on V to Ni or in an f shell in our tests, it told rightly whether a magnet has a net moment or is an antiferromagnet in 4 of 7, gave moments to 7 of 18 that have no magnetic order, and made weak magnets' moments several times too large. Its competing phases and elements may have used any of our builds. Put on one zero, their energies agreed within 0.13 meV per atom in nine of ten, but about one magnetic run in fifty ended in another state."}, "notes": ["The moments are spins alone, and a site's is that within a sphere whose radius is about 0.4 of its atom's shortest bond.", "A label such as Ti2 counts that element's sites, in the structure's order.", "r²SCAN can give a metal moments that are too large, or that the real one lacks, and can choose the wrong order."], "caution": "Some of these results are doubtful; see the notes after them.", "structure": {"cell": {"a": 4.216, "b": 12.6, "c": 6.913}, "sites": [["Zr", "2a", 0, 0, 0], ["Ti", "2d", 0, 0, 0.5], ["Ti", "4i", 0, 0.3225, 0], ["Ti", "4j", 0, 0.3339, 0.5], ["Rh", "4l", 0, 0.5, 0.2702], ["Rh", "8n", 0, 0.168, 0.2751]], "relaxed_in": "r²SCAN", "starting_structure": "a calculated one from the Alexandria database"}, "values": {"magnetic_order": "ferromagnetic", "kind_of_order_is_decided_in_this_method": true, "net_moment_μB_per_formula_unit": 2.0, "magnetisation_T": 0.13, "site_moments_μB": {"Zr": 0.11, "Ti2": 0.69}, "spin_polarisation_at_fermi_level_percent": -23, "list_of_orders": [{"order": "parallel spins", "energy_meV_per_magnetic_atom": 0}, {"order": "spins opposed in none of the Ti2–Ti2 pairs at 2.79 Å, none at 4.47 Å and all at 6.91 Å", "energy_meV_per_magnetic_atom": 5.1}, {"order": "spins opposed in none of the Ti2–Ti2 pairs at 2.79 Å, all at 4.47 Å and all at 6.91 Å", "energy_meV_per_magnetic_atom": 6.2}, {"order": "spins opposed in none of the Ti2–Ti2 pairs at 2.79 Å, all at 4.47 Å and none at 6.91 Å", "energy_meV_per_magnetic_atom": 8.4}, {"order": "spins opposed in all of the Ti2–Ti2 pairs at 2.79 Å, all at 4.47 Å and all at 6.91 Å (0.3 μB on Ti)", "energy_meV_per_magnetic_atom": 59}]}, "ground_state": {"method": "r²SCAN", "program": "dft", "energy_above_hull_meV_per_atom": 31}, "notes_on_the_results": {"notes": ["By their coarse meshes of k-points, the list's energies can be several meV off.", "The polarisation is averaged over about 0.1 eV, and is negative since it favours the minority spin.", "This is the lowest state found from 14 collinear starts. The list's distances and energies, per magnetic atom, are from rougher runs with fewer k-points, on the structure relaxed from parallel spins. With the two compared states relaxed and with the full k-points, the best other state lies 5.3 meV per magnetic atom higher. The list leaves out further states, from +26 up. The atoms that count as magnetic here are 2/5 of the Ti."]}}